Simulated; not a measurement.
{"formula": "SiSe2", "space_group": "P2_1/c", "property": "phonon spectrum", "method": {"name": "harmonic phonons by finite displacements in r²SCAN+rVV10", "program": "The DFT code for the forces and phonopy 4.13 for the interpolation, with our own scripts for the force constants and sums", "known_error": "In our tests of r²SCAN on insulators without moments, the highest optical frequency at Γ, without any longitudinal shift, was typically 1.3% from the measured one (91 crystals) and the entropy at 298 K 1.2% (62), with nine in ten within about 6 and 4%, but one soft polar mode was 30% too low."}, "notes": ["The force constants are from frozen waves at 8 distinct wavevectors, on a superlattice that is at least 12 Å across.", "The LO–TO splitting is from Born charges and ε∞ found by perturbation theory with r²SCAN.", "The optical frequencies at Γ are without the shift of the longitudinal modes.", "The sums over the modes are given whether or not the crystal survives to each temperature, and leave out anharmonicity and thermal expansion.", "An instability between the calculated wavevectors could be missed, as could a weak one to a uniform strain.", "The Debye temperature is that of a Debye spectrum with the same mean frequency, and can lie far from the usual one, which rests on the sound waves.", "The dispersion's lines are in the reciprocal axes of the conventional cell, and run from Γ up to the wave that doubles the primitive cell. A point with * is interpolated, which is least sure for the lowest branches, and can make a real mode imaginary. At ζ = 0 the longitudinal modes have their shift for that direction.", "Wavevectors q are in the reciprocal axes of the conventional cell.", "The remaining notes are on the crystal's structure and ground state.", "A crystal with this formula and space group has been made, but this one began from another, predicted structure, and needn't have the same arrangement of atoms.", "The gap in r²SCAN+rVV10 is typically 20 to 30% too narrow, by our tests."], "caution": "Some of these results are doubtful; see the notes after them.", "values": {"has_imaginary_modes": false, "highest_frequency_cm-1": 499, "optical_frequencies_at_gamma_cm-1": [53, 60, 69, 72, 73, 78, 90, 93, 99, 109, 112, 126, 136, 146, 157, 169, 183, 201, 218, 233, 238, 344, 356, 370, 375, 383, 426, 438, 440, 462, 469, 479, 481], "highest_longitudinal_frequency_at_gamma_cm-1": 495, "frequencies_at_zone_boundary_cm-1": {"q = (1/2, 0, 0)": [17, 29, 46, 50, 60, 69, 72, 77, 82, 90, 97, 98, 106, 106, 125, 136, 142, 156, 171, 181, 202, 218, 235, 238, 344, 355, 370, 374, 383, 424, 431, 439, 468, 468, 487, 493], "q = (0, 1/2, 0)": [32, 32, 42, 42, 53, 53, 68, 68, 82, 82, 102, 102, 122, 122, 127, 127, 143, 143, 177, 177, 210, 210, 236, 236, 349, 349, 374, 374, 418, 418, 446, 446, 461, 461, 485, 485], "q = (1/2, 1/2, 0)": [33, 33, 46, 46, 56, 56, 73, 73, 82, 82, 97, 97, 122, 122, 124, 124, 146, 146, 177, 177, 209, 209, 237, 237, 348, 348, 374, 374, 412, 412, 436, 436, 460, 460, 492, 492], "q = (0, 0, 1/2)": [38, 38, 58, 58, 66, 66, 76, 76, 83, 83, 102, 102, 116, 116, 136, 136, 144, 144, 158, 158, 210, 210, 236, 236, 351, 351, 374, 374, 414, 414, 453, 453, 457, 457, 494, 494], "q = (1/2, 1/2, 1/2)": [42, 42, 55, 55, 56, 56, 76, 76, 92, 92, 103, 103, 104, 104, 140, 140, 141, 141, 161, 161, 210, 210, 237, 237, 352, 352, 376, 376, 413, 413, 438, 438, 479, 479, 488, 488], "q = (0, 1/2, 1/2)": [43, 43, 55, 55, 56, 56, 78, 78, 93, 93, 105, 105, 106, 106, 138, 138, 142, 142, 158, 158, 210, 210, 236, 236, 351, 351, 375, 375, 414, 414, 434, 434, 480, 480, 485, 485], "q = (1/2, 0, 1/2)": [47, 47, 56, 56, 71, 71, 76, 76, 78, 78, 100, 100, 114, 114, 134, 134, 144, 144, 158, 158, 212, 212, 237, 237, 351, 351, 374, 374, 412, 412, 450, 450, 464, 464, 499, 499]}, "dispersion_cm-1": {"(ζ, 0, 0)": {"ζ = 0": [0, 0, 0, 53, 60, 69, 72, 73, 78, 90, 93, 99, 109, 112, 126, 136, 146, 157, 169, 183, 201, 218, 233, 238, 344, 356, 370, 375, 383, 426, 441, 441, 462, 469, 479, 493], "ζ = 1/4*": [11, 20, 31, 52, 60, 71, 72, 75, 79, 90, 95, 99, 108, 109, 126, 136, 144, 156, 170, 182, 202, 218, 234, 238, 344, 356, 370, 375, 383, 425, 436, 440, 465, 468, 483, 493], "ζ = 1/2": [17, 29, 46, 50, 60, 69, 72, 77, 82, 90, 97, 98, 106, 106, 125, 136, 142, 156, 171, 181, 202, 218, 235, 238, 344, 355, 370, 374, 383, 424, 431, 439, 468, 468, 487, 493]}, "(0, ζ, 0)": {"ζ = 0": [0, 0, 0, 53, 60, 69, 72, 73, 78, 90, 93, 101, 109, 112, 126, 136, 146, 157, 169, 183, 201, 219, 233, 238, 344, 356, 370, 375, 414, 438, 438, 441, 469, 472, 479, 481], "ζ = 1/4*": [17, 23, 24, 50, 58, 59, 70, 75, 79, 85, 94, 107, 110, 117, 126, 134, 144, 150, 173, 181, 204, 216, 234, 238, 345, 354, 372, 375, 414, 428, 440, 449, 462, 468, 482, 484], "ζ = 1/2": [32, 32, 42, 42, 53, 53, 68, 68, 82, 82, 102, 102, 122, 122, 127, 127, 143, 143, 177, 177, 210, 210, 236, 236, 349, 349, 374, 374, 418, 418, 446, 446, 461, 461, 485, 485]}, "(0, 0, ζ)": {"ζ = 0": [0, 0, 0, 53, 60, 69, 72, 73, 78, 90, 93, 99, 109, 112, 126, 137, 146, 157, 169, 183, 201, 218, 233, 238, 344, 356, 375, 383, 407, 426, 440, 441, 462, 469, 479, 487], "ζ = 1/4*": [16, 32, 48, 56, 63, 65, 75, 76, 78, 90, 95, 100, 110, 116, 124, 140, 144, 155, 157, 176, 204, 215, 234, 238, 347, 354, 374, 379, 408, 422, 445, 445, 456, 475, 485, 489], "ζ = 1/2": [38, 38, 58, 58, 66, 66, 76, 76, 83, 83, 102, 102, 116, 116, 136, 136, 144, 144, 158, 158, 210, 210, 236, 236, 351, 351, 374, 374, 414, 414, 453, 453, 457, 457, 494, 494]}}, "density_of_states": {"bin_width_cm-1": 25, "percent_of_modes": [1, 7, 12, 12, 8, 9, 5, 1, 6, 6, 0, 0, 0, 2, 6, 4, 5, 5, 5, 7]}, "mean_frequency_cm-1": 219, "mean_frequency_by_element_cm-1": {"Si": 368, "Se": 145}, "debye_temperature_of_the_mean_frequency_K": 420, "widest_gap_cm-1": 106, "branch_groups": [{"branches": 20, "range_cm-1": [0, 183], "kinetic_energy_percent": {"Se": 90, "Si": 10}}, {"branches": 2, "range_cm-1": [201, 219], "kinetic_energy_percent": {"Se": 99}}, {"branches": 2, "range_cm-1": [233, 238], "kinetic_energy_percent": {"Se": 99}}, {"branches": 2, "range_cm-1": [344, 356], "kinetic_energy_percent": {"Si": 81, "Se": 19}}, {"branches": 10, "range_cm-1": [370, 499], "kinetic_energy_percent": {"Si": 83, "Se": 17}}], "zero_point_energy_meV_per_atom": 40.7, "vibrational_free_energy_meV_per_atom": {"50 K": 40, "100 K": 35, "200 K": 15, "298 K": -14, "600 K": -144, "1000 K": -375}, "vibrational_entropy_J_per_K_mol_atoms": {"50 K": 5.3, "100 K": 12.8, "200 K": 24.4, "298 K": 32.7, "600 K": 49.0, "1000 K": 61.4}, "isochoric_heat_capacity_J_per_K_mol_atoms": {"50 K": 8.0, "100 K": 13.7, "200 K": 19.5, "298 K": 22.0, "600 K": 24.1, "1000 K": 24.6}, "isochoric_specific_heat_at_298_K_J_per_g_K": 0.355, "mean_on_site_force_constant_N_per_m": {"Si": 252, "Se": 148}, "rms_displacement_along_one_axis_at_298_K_Å": {"Si": 0.131, "Se": 0.143}, "rms_displacement_along_one_axis_at_0_K_Å": {"Si": 0.051, "Se": 0.049}, "rms_displacement_by_axis_at_298_K_Å": {"Si": {"a": 0.149, "b": 0.131, "c": 0.112}, "Se": {"a": 0.159, "b": 0.141, "c": 0.133}}}, "measured": ["Measured on SiSe2 (bulk chain structure of edge-sharing tetrahedra, Ibam): highest zone-centre phonon 515 cm⁻¹ (Raman).", "Measured on SiSe2 (phase not stated): standard entropy 94.2 J/(mol K) (298 K).", "Measured on SiSe2 (phase not stated): standard entropy 94.2 J/(mol K), or 31.4 J/(K·mol of atoms) (298 K)."], "structure": {"cell": {"a": 6.453, "b": 8.231, "c": 6.161, "beta": 102.83}, "sites": [["Si", "4e", 0.1232, 0.1351, 0.1182], ["Se", "4e", 0.236, 0.6093, 0.509], ["Se", "4e", 0.2567, 0.1354, 0.4944]], "relaxed_in": "r²SCAN+rVV10", "starting_structure": "a guess, made by putting other elements into another crystal's structure, and relaxing or resizing it with learned potentials"}, "ground_state": {"method": "r²SCAN+rVV10", "program": "dft", "energy_above_hull_meV_per_atom": 0, "magnetic_order": "none"}, "notes_on_the_results": {"notes": ["The zone's boundary is listed only where a wave doubles the cell. The softest mode there has 85% of its kinetic energy on Se and 15% on Si, and moves the atoms mostly along c.", "The displacements are rough, since they rest on long waves that slide layers, chains or molecules past one another."]}, "run_times": {"this_property": ["r²SCAN+rVV10 single point (12 atoms, 64 k-points): 38 s on 4 vCPUs (AMD EPYC).", "r²SCAN+rVV10 single point, 81 runs: from 10 s (12 atoms, 64 k-points) to 36 s (24 atoms, 32 k-points) on 16 vCPUs, summing to 26 min.", "r²SCAN DFPT permittivity and Born charges with their ground state (12 atoms, 60 k-points, further k-points of its own for the field's response): 44 s on 16 vCPUs (AMD EPYC).", "phonopy, phonon spectrum and thermal properties from given force constants (12 atoms): 3 s on 4 vCPUs (AMD EPYC).", "phonopy, phonon density of states from given force constants (12 atoms): 2 s on 4 vCPUs (AMD EPYC).", "phonopy, phonon dispersion from given force constants (12 atoms): 2 s on 4 vCPUs (AMD EPYC).", "Together these used 7.1 vCPU-hours."]}}